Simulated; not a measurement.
{"formula": "Mg2SCl2", "space_group": "P-3m1", "property": "electric field gradients and quadrupole couplings", "method": {"name": "r²SCAN+rVV10", "program": "dft", "known_error": "In our tests on 74 crystals, 83 quadrupole couplings of various elements lay typically 10% from the measured ones, and within 25% four times in five, though small ones can be far off."}, "notes": ["The gradients are for atoms at rest. Vzz is the tensor's principal value of largest size. A coupling is the size of eQVzz/h, for the isotope's tabulated quadrupole moment Q (Stone, IAEA, INDC(NDS)-0833, 2021).", "The remaining notes are on the crystal's structure and ground state.", "The gap in r²SCAN+rVV10 is typically 20 to 30% too narrow, by our tests."], "structure": {"cell": {"a": 3.647, "c": 8.812}, "sites": [["Mg", "2d", "1/3", "2/3", 0.1712], ["S", "1a", 0, 0, 0], ["Cl", "2d", "1/3", "2/3", 0.6751]], "relaxed_in": "r²SCAN+rVV10", "starting_structure": "a calculated one from the Alexandria database"}, "values": {"sites": {"Mg": {"Vzz_1e21_V_per_m2": 0.117, "asymmetry": 0.0, "isotope": "25Mg", "quadrupole_coupling_size_MHz": 0.562, "highest_NQR_line_MHz": 0.169}, "S": {"Vzz_1e21_V_per_m2": 0.145, "asymmetry": 0.0, "isotope": "33S", "quadrupole_coupling_size_MHz": 0.244, "highest_NQR_line_MHz": 0.122}, "Cl": {"Vzz_1e21_V_per_m2": -2.42, "asymmetry": 0.0, "Vzz_axis": "along c", "isotope": "35Cl", "quadrupole_coupling_size_MHz": 4.78, "highest_NQR_line_MHz": 2.39}}}, "ground_state": {"method": "r²SCAN+rVV10", "program": "dft", "energy_above_hull_meV_per_atom": 3, "magnetic_order": "none"}, "notes_on_the_results": {"notes": ["By Löwdin's projections, Cl's p orbital along the axis of Vzz holds 1.93 electrons, and the two across it 1.90 each on average. These counts move charge from anions to cations, so they compare only between sites with like neighbours, and to about 0.03 electron. In our tests an imbalance of under 0.2 electron followed the gradient poorly."]}, "run_times": {"this_property": ["r²SCAN+rVV10 single point with electric field gradients (5 atoms, 450 k-points): 8 s on 4 vCPUs (Intel Xeon).", "r²SCAN+rVV10 single point (5 atoms, 450 k-points): 13 s on 4 vCPUs (Intel Xeon).", "Together these used 84 vCPU-seconds."]}}